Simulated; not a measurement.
{"formula": "Ag4CuPd3O8", "space_group": "C2/m", "property": "a calculation that gave no result", "of": {"calculation": "magnetocrystalline anisotropy", "settings": {"functional": "r2SCAN", "self-consistent": false}}, "method": {"name": "magnetocrystalline anisotropy, for the crystal as relaxed in r²SCAN+U (U = 3 eV on Cu)", "program": "dft"}, "notes": ["The remaining notes are on the crystal's structure and ground state.", "r²SCAN+U can choose the wrong magnetic order, or give one to a crystal that really has none."], "caution": "The crystal's structure or ground state is in some doubt; see the notes after the results.", "structure": {"cell": {"a": 11.555, "b": 6.155, "c": 7.833, "beta": 131.25}, "sites": [["Ag", "2a", 0, 0, 0], ["Ag", "2b", 0, 0.5, 0], ["Ag", "4e", 0.25, 0.25, 0], ["Cu", "2c", 0, 0, 0.5], ["Pd", "2d", 0, 0.5, 0.5], ["Pd", "4f", 0.25, 0.25, 0.5], ["O", "4i", 0.1103, 0, 0.3301], ["O", "4i", 0.4211, 0, 0.1764], ["O", "8j", 0.1496, 0.2478, 0.6332]], "relaxed_in": "r²SCAN+U (U = 3 eV on Cu)", "starting_structure": "a calculated one from the Alexandria database"}, "ground_state": {"method": "r²SCAN+U", "program": "dft", "energy_above_hull_meV_per_atom": 62, "magnetic_order": "ferrimagnetic"}, "notes_on_the_results": {"notes": ["The anisotropy is not settled, since the spins' response to spin–orbit coupling comes out unstable. An unstable response may be the method's fault, or the calculated collinear order may be no minimum.", "The remaining notes are on the crystal's structure and ground state.", "The crystal comes out as a metal with its U, which suits insulators: a U favours moments, and an order of charges or orbitals that would open a gap can be missed."]}, "run_times": {"this_calculation": ["r²SCAN single point with force-theorem magnetic anisotropy, stopped by an error, 3 runs (16 atoms, 6×6×6 k-mesh, spin-polarised): 54 s to 5.4 min each on 16 vCPUs, summing to 7.4 min."]}}